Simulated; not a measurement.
{"formula": "Ag5TeSe4", "space_group": "P-1", "property": "relaxed structure and formation energy", "method": {"name": "r²SCAN", "program": "dft", "known_error": "On compounds other than oxides and halides in our tests, it missed measured formation enthalpies by 0.06 eV per atom and volumes by 1.6% on average. Its competing phases and elements may have used any of our builds. Put on one zero, their energies agreed within 0.13 meV per atom in nine of ten, but about one magnetic run in fifty ended in another state."}, "notes": ["DFT took every step of the relaxation. No distortion of lower symmetry was looked for, except any that an order of spins or orbitals brings, so the crystal may be unstable against one.", "The values with spin–orbit coupling rest on a further run, with no atom moved. All the others leave it out.", "The hull is built from a list of measured and predicted phases of these elements, in the same method. Most of those were relaxed by a learned potential and then loosely by DFT, which in a few left the potential's cell as it was.", "In our tests the cohesive energies of 22 transition metals missed by 0.4 eV per atom on average, and a compound carries its elements' errors in proportion.", "The states at the Fermi level are averaged over about 0.1 eV.", "A label such as Ag1 counts that element's sites, in the structure's order.", "The formation energy is relative to fcc Ag, trigonal Te and trigonal Se.", "Our list of phases has no other structure of this formula, so none was compared."], "caution": "Some of these results are doubtful; see the notes after them.", "values": {"formation_energy_eV_per_atom": -0.003, "energy_above_hull_meV_per_atom": 104, "cohesive_energy_eV_per_atom": 2.68, "band_gap_eV": 0.0, "states_at_fermi_level_per_eV_per_atom": 0.12, "unenhanced_sommerfeld_coefficient_mJ_per_K2_per_mol_of_atoms": 0.28, "density_g_per_cm3": 6.88, "volume_Å3_per_atom": 23.71, "magnetic_order": "none", "formation_energy_with_spin_orbit_eV_per_atom": 0.0, "band_gap_with_spin_orbit_eV": 0.0, "states_at_fermi_level_with_spin_orbit_per_eV_per_atom": 0.13, "dimensions_of_bonding": 3, "is_polar": false, "nearest_neighbours_Å": {"Ag–Se": 2.55, "Te–Se": 2.78}, "neighbours": {"Ag1": "6 Se (2 at 2.64, 2 at 3.03 and 2 at 3.13 Å, the nearest two 180° apart), 2 Ag at 3.34 Å and 2 Te at 3.34 Å", "Ag2": "3 Se (1 at 2.55, 1 at 2.57 and 1 at 2.89 Å) and 4 Ag at 2.86 to 3.34 Å", "Ag3": "3 Se (1 at 2.70, 1 at 2.73 and 1 at 2.80 Å) and 4 Ag at 2.86 to 3.03 Å", "Te": "6 Se (2 at 2.78, 2 at 2.87 and 2 at 3.25 Å) and 2 Ag at 3.34 Å", "Se1": "5 Ag at 2.57 to 3.03 Å and 1 Te at 2.87 Å", "Se2": "4 Ag at 2.55 to 3.13 Å and 2 Te at 2.78 and 3.25 Å"}, "lowest_mixture_of_other_formulas": [{"formula": "Ag2Se", "space_group": "P2_12_12_1", "share_of_atoms": 0.525, "formation_energy_eV_per_atom": -0.132, "structure_is_from": "the Materials Project"}, {"formula": "Ag2TeSe3", "space_group": "Cc", "share_of_atoms": 0.45, "formation_energy_eV_per_atom": -0.082, "structure_is_by_analogy": true}, {"formula": "Te", "share_of_atoms": 0.025}], "energy_above_that_mixture_meV_per_atom": 104, "lower_form_from_a_second_start": {"space_group": "P-1", "cell": {"a": 4.356, "b": 7.448, "c": 8.363, "alpha": 72.34, "beta": 75.04, "gamma": 84.49}, "sites": [["Ag", "1a", 0, 0, 0], ["Ag", "2i", 0.1027, 0.8541, 0.3344], ["Ag", "2i", 0.4738, 0.3286, 0.4357], ["Te", "1c", 0, 0.5, 0], ["Se", "2i", -0.0573, 0.7791, 0.6947], ["Se", "2i", 0.68, 0.7195, 0.2139]]}}, "structure": {"cell": {"a": 4.468, "b": 6.684, "c": 8.197, "alpha": 76.31, "beta": 85.57, "gamma": 90.06}, "sites": [["Ag", "1a", 0, 0, 0], ["Ag", "2i", 0.1362, 0.7646, 0.393], ["Ag", "2i", 0.4158, 0.3757, 0.3776], ["Te", "1c", 0, 0.5, 0], ["Se", "2i", 0.0706, 0.8174, 0.6944], ["Se", "2i", 0.4131, 0.7332, 0.1171]], "relaxed_in": "r²SCAN", "before_relaxation": {"source": "a calculated one from the Alexandria database", "space_group": "P-1", "cell": {"a": 4.528, "b": 6.798, "c": 8.249, "alpha": 75.89, "beta": 84.42, "gamma": 88.15}, "sites": [["Ag", "1a", 0, 0, 0], ["Ag", "2i", 0.1372, 0.7666, 0.3863], ["Ag", "2i", 0.4227, 0.375, 0.3745], ["Te", "1c", 0, 0.5, 0], ["Se", "2i", 0.0534, 0.8127, 0.6901], ["Se", "2i", 0.4111, 0.7309, 0.107]]}}, "notes_on_the_results": {"notes": ["Through its 6 Se, Ag1 shares faces with 2 Te, edges with 4 Ag, and corners with 12 Ag (Ag–Se–Ag 117 to 165°) and 4 Te. Through its 3 Se, Ag2 shares edges with 2 Ag, and corners with 7 Ag (Ag–Se–Ag 65 to 165°) and 4 Te. Through its 3 Se, Ag3 shares edges with 2 Te, and corners with 11 Ag (Ag–Se–Ag 65 to 135°). Through its 6 Se, Te shares faces with 2 Ag, edges with 4 Ag and 2 Te, and corners with 12 Ag.", "Started from a learned potential's guess instead, DFT relaxes the crystal into another form, with space group P-1 and 24.97 Å³ per atom, which is 18 meV per atom lower, and which the energy above the hull doesn't count.", "Neighbours in that form: Ag1 has 4 Se (2 at 2.55 and 2 at 3.50 Å) and 2 Ag at 2.81 Å [2 more Se at 3.95 Å]. Ag2 has 4 Se at 2.66 to 2.80 Å and 3 Ag (1 at 2.81, 1 at 2.90 and 1 at 2.95 Å) [AgSe₄ tetrahedron, angles 89 to 117°]. Ag3 has 4 Se at 2.64 to 3.01 Å and 3 Ag (1 at 2.90, 1 at 2.95 and 1 at 3.10 Å) [AgSe₄, with angles of 85 to 118°]. Te has 4 Se (2 at 2.80 and 2 at 2.81 Å) [TeSe₄ square, angles 87 to 93°]. Se1 has 5 Ag (4 at 2.64 to 2.80 and 1 at 3.50 Å) and 1 Te at 2.81 Å. Se2 has 5 Ag at 2.55 to 3.01 Å and 1 Te at 2.80 Å. The shortest Ag–Te distance is 3.69 Å.", "The other values and the later notes are of the crystal, and not of that form.", "No lower state came from starting with parallel or opposed spins."]}, "run_times": {"relaxation_and_ground_state": ["The learned potential PET-MAD, first guess at the structure, which DFT may not use (10 atoms): 10 s on 4 vCPUs (Intel Xeon).", "r²SCAN single point, 2 runs (10 atoms, 45 k-points, spin-polarised): 14 to 18 s each on 4 vCPUs.", "r²SCAN single point, 15 runs: from 5 s (10 atoms, 160 k-points, light settings) to 31 s (20 atoms, 80 k-points, spin-polarised, light settings) on 16 vCPUs, summing to 3.8 min.", "r²SCAN relaxation, 3 runs (10 atoms): from 7 s (60 k-points, 7 steps) to 18 s (168 k-points, 8 steps) on 16 vCPUs (AMD EPYC), summing to 38 s.", "r²SCAN single point with band energies (10 atoms, 200 k-points, bands at 482 k-points): 14 s on 16 vCPUs (AMD EPYC).", "r²SCAN single point with density of states (10 atoms, 96 k-points, 768-point k-mesh for the density of states): 9 s on 16 vCPUs (AMD EPYC).", "r²SCAN+SOC single point with density of states (10 atoms, 96 k-points, 768-point k-mesh for the density of states): 2.0 min on 16 vCPUs (Intel Xeon).", "Together these used 1.8 vCPU-hours."]}}